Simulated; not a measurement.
{"formula": "BaZrO3", "space_group": "Pm-3m", "property": "barrier to an ion's migration", "of": {"ion": "O", "charge": -2, "mechanism": "vacancy", "path": "the easiest"}, "method": {"name": "r²SCAN in a supercell, on paths from nudged elastic bands in the learned potential PET-MAD", "program": "The DFT code, with UPET 0.3.1 and ASE 3.30 for the paths", "known_error": "For doubly charged ions in crystals without moments we have compared only four barriers with measurements, which plain r²SCAN missed by 0.1 to 0.3 eV, three of them too low."}, "notes": ["The barrier is the least energy, above the lowest form of one isolated vacancy, at which the hops that were found join into an endless path. The energy to make the vacancy, its binding to other defects, and zero-point motion are left out.", "The supercell has 80 atoms and repeats every 11.9 Å, with the crystal's lattice held. The vacancy is made by removing O²⁻, against a uniform background charge, so no polaron goes with it.", "The potential's own values come from structures that the learned potential PET-MAD relaxed and DFT didn't. The potential was trained on r²SCAN, and has no notion of charge.", "Within one search, any second potential only recalculates the energies, with no atom moved, and its figures aren't given here.", "The search follows a limited number of forms and hops, and can miss a lower path.", "Fixed settings of the search for hops, unless a run says otherwise: BFGS relaxes the defect's forms to 0.015 eV/Å or for 150 steps, whichever comes first. A band starts with 5 to 9 images between its ends, and has springs of 1 eV/Å² and the improved tangent. FIRE moves it to 0.3 eV/Å or for 25 steps, and then, with its top image climbing and looser limits for the others, to 0.04 eV/Å or for 80 steps. A band that passes a resting place is split there. A top image that hasn't settled is then moved on its own, by BFGS. A hop is given up if its ends relax to other places, if over 0.12 eV/Å is left on its top image, or if an atom jumps over 2.2 Å between images. In a larger cell BFGS relaxes each form and saddle to 0.01 eV/Å or for 110 steps, with a saddle kept from moving along its band. Any band still running 120 minutes into the search is stopped, and so is any relaxation at 180 minutes.", "Fixed settings of DFT's correction of a hop: it takes up to 10 quasi-Newton steps, which start from the potential's force constants and move no atom over 0.2 Å. They end once the next is predicted to change the energy by under 0.02 eV, or 0.06 after the last that is allowed, and that change is added. A saddle whose first forces reach 0.15 eV/Å (rms) is also tested by a step off it, if any step is left.", "The remaining notes are on the crystal's structure and ground state.", "The gap in r²SCAN is typically 20 to 30% too narrow, by our tests."], "caution": "Some of these results are doubtful; see the notes after them.", "structure": {"cell": {"a": 4.205}, "sites": [["Ba", "1a", 0, 0, 0], ["Zr", "1b", 0.5, 0.5, 0.5], ["O", "3c", 0, 0.5, 0.5]], "relaxed_in": "r²SCAN", "starting_structure": "a measured one from the Crystallography Open Database"}, "values": {"barrier_eV": 0.75, "path_crosses_the_crystal": "in all three directions", "hops_calculated_in_DFT": [{"between": "two O sites", "length_Å": 2.97, "direction": "along ⟨110⟩", "saddle_above_the_lowest_form_eV": 0.75}, {"between": "two O sites", "length_Å": 4.2, "direction": "along ⟨100⟩", "saddle_above_the_lowest_form_eV": 2.86}], "neighbours_of_the_moving_ion": {"at_the_limiting_saddle": "1 Zr at 1.94 Å and 2 Ba at 2.52 Å", "nearest_other_atom_there": "O at 2.86 Å", "nearest_Zr_there_had_they_not_moved": "1.78 Å", "nearest_Zr_when_it_is_on_its_lattice_site": "2 at 2.10 Å"}, "by_the_learned_potential_alone": {"barrier_without_size_correction_eV": null, "energies_along_the_limiting_hop_without_size_correction_eV": [0.0, 0.2, 0.7, 0.93, 0.71, 0.21, 0.0], "limiting_hop_bows_by_Å": 0.2}}, "ground_state": {"method": "r²SCAN", "program": "dft", "energy_above_hull_meV_per_atom": 0, "magnetic_order": "none"}, "notes_on_the_results": {"notes": ["The barrier isn't corrected for the strain between the defect and its periodic copies, which is often worth 0.1 eV. The potential's correction, from a cell of 320 atoms (16.8 Å), wasn't applied, since its energies, on structures that it relaxed and DFT didn't, shift there against each other by up to 5.34 eV, which is more than strain would explain, so the cell's size may matter more than usual. By a sum over point charges, the charge's interaction with its copies makes the barrier too high by about 0.4 eV divided by the static permittivity, which wasn't calculated.", "On the potential's vacancy and saddle, r²SCAN found forces of 0.06 eV/Å (rms). Relaxing them in r²SCAN moved atoms by up to 0.08 Å. That took 1 step for the vacancy and 1 step for the saddle.", "The potential's own barrier has no value, since the top of a hop that may decide the barrier changes from 5.60 to 0.27 eV between supercells of 80 and 320 atoms. Taken as they stand, its energies give 0.93 eV in this supercell."]}, "run_times": {"this_property": ["The learned potential PET-MAD, relaxations and nudged elastic bands for a vacancy's hops (79 atoms, at least 3 paths, minima and saddles relaxed again with 319 atoms): 5.2 min on 16 vCPUs (Intel Xeon).", "The learned potential PET-MAD, finite-difference Hessian to precondition DFT's steps, 3 runs (79 atoms): 67 to 71 s each on 4 vCPUs (Intel Xeon), summing to 3.4 min.", "r²SCAN single point, 6 runs (79 atoms, 1 k-point, charged cell): 14 to 51 s each on 4 vCPUs, summing to 2.8 min.", "Together these used 1.8 vCPU-hours."]}}